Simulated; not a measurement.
{"formula": "La3Se4", "space_group": "I-43d", "property": "sound speeds, the Debye temperature, and rough estimates of the thermal conductivity", "method": {"name": "Christoffel's equation for sound, starting from the crystal as relaxed in LAK", "program": "VASP 6.6.1", "in_general": "The elastic constants, from strained cells in the ground state's own method, give the speeds and the Debye temperature. Cahill's model gives the conductivity of a glass, and Slack's formula a rough one for the crystal, with no scattering calculated and the anharmonicity guessed from Poisson's ratio. In our test on 51 measured crystals, with r²SCAN's elastic constants, Slack's was typically off by a factor of 2.6, either way. The ground state's own program gives the stresses. Our own scripts fit the elastic constants to them, and apply the published formulas.", "caveats": ["The ground state's runs didn't search the filling of the open d or f shell, so a state of lower energy, perhaps with a gap, may have been missed."]}, "caution": "Some of these results are doubtful; see the notes after them.", "structure": {"cell": {"a": 9.258}, "sites": [["La", "12a", 0.375, 0, 0.25], ["Se", "16c", 0.0723, 0.0723, 0.0723]], "relaxed_in": "LAK", "starting_structure": "a measured one from the Crystallography Open Database"}, "values": {"longitudinal_sound_speed_of_a_polycrystal_in_km/s": null, "shear_sound_speed_of_a_polycrystal_in_km/s": null, "Debye_mean_of_the_sound_speeds_in_km/s": null, "highest_sound_speed_in_any_direction_in_km/s": null, "lowest_sound_speed_in_any_direction_in_km/s": null, "acoustic_impedance_of_a_polycrystal_in_MRayl": null, "Debye_temperature_from_the_elastic_constants_in_K": null, "least_lattice_thermal_conductivity_at_300_K_by_Cahill's_model_in_W/(m_K)": null, "lattice_thermal_conductivity_at_300_K_by_Slack's_formula_in_W/(m_K)": null}, "notes_on_the_results": {"notes": ["Sound, from the elastic constants by VASP's LAK: not settled. A strained cell lies 1.4 meV per atom lower than it would if its stress were linear in the strain, so the stresses give no reliable elastic constants. That can happen where a strain lets an open shell's orbitals or spins settle into another state, or where the crystal is near an instability."]}, "run_times": {"this_calculation": ["The learned potential PET-OMat, finite-difference Hessian to precondition DFT's relaxation, 3 runs (14 atoms): 8 s each on 4 vCPUs (Intel Xeon), summing to 24 s.", "VASP, LAK relaxation in a fixed cell for the elastic constants, 2 runs (14 atoms, 7×7×7 k-mesh, spin-polarised): 57 min (8 steps) and 78 min (10 steps) on 32 vCPUs (Intel Xeon).", "VASP, LAK relaxation in a fixed cell for the elastic constants (14 atoms, 7×7×7 k-mesh, spin-polarised, 3 steps): 31 min on 16 vCPUs (AMD EPYC).", "VASP, LAK single point for the elastic constants (14 atoms, 7×7×7 k-mesh, spin-polarised): 13 min on 16 vCPUs (Intel Xeon).", "Together these used 84 vCPU-hours."]}}